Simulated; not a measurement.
{"formula": "Li6B4O9", "space_group": "P2_1/c", "property": "band gap", "method": {"name": "HSE06, without phonons or spin–orbit coupling, but for the values that name the coupling", "program": "dft"}, "notes": ["Coordinates of k are in the reciprocal axes of the conventional cell."], "structure": {"cell": {"a": 3.301, "b": 23.332, "c": 9.555, "beta": 107.09}, "sites": [["Li", "4e", 0.1284, 0.2065, 0.3026], ["Li", "4e", 0.129, 0.5575, 0.4592], ["Li", "4e", 0.248, 0.0417, 0.4895], ["Li", "4e", 0.305, 0.7038, 0.6487], ["Li", "4e", 0.3526, 0.143, 0.0226], ["Li", "4e", 0.3644, 0.6199, 0.1815], ["B", "4e", 0.3756, 0.1479, 0.5645], ["B", "4e", 0.369, 0.586, 0.7028], ["B", "4e", 0.4218, 0.2429, 0.083], ["B", "4e", 0.496, 0.0234, 0.2376], ["O", "4e", 0.2166, 0.1405, 0.4208], ["O", "4e", 0.244, 0.6242, 0.5942], ["O", "4e", 0.2673, 0.2316, 0.9387], ["O", "4e", 0.3151, 0.5281, 0.6627], ["O", "4e", 0.3378, 0.5263, 0.1171], ["O", "4e", 0.446, 0.0979, 0.6505], ["O", "4e", 0.4632, 0.0692, 0.1456], ["O", "4e", 0.4826, 0.1995, 0.6383], ["O", "4e", 0.4684, 0.7015, 0.3125]], "relaxed_in": "r²SCAN", "starting_structure": "a measured one from the Crystallography Open Database"}, "values": {"band_gap_eV": 6.87, "gap_type": "indirect, but nearly direct", "valence_top_at": "zone-boundary point k = (0, 0, 0.5)", "conduction_bottom_at": "Γ", "least_direct_gap_eV": 6.9, "least_direct_gap_at": "Γ", "band_gap_with_spin_orbit_eV": 6.87}, "ground_state": {"method": "r²SCAN", "program": "dft", "energy_above_hull_meV_per_atom": 8, "band_gap_eV": 5.66, "magnetic_order": "none"}, "notes_on_the_results": {"notes": ["Spin–orbit coupling doesn't change the gap in r²SCAN on this structure, and so is taken not to change HSE06's."], "on_the_method": {"known_error": "In our tests on 19 crystals other than halides to which it gave over 6 eV, HSE06 missed the measured gap, mostly an edge of absorption, by 0.65 eV on average, and was usually too narrow."}}, "run_times": {"this_property": ["HSE06 single point with band energies (76 atoms, 10 k-points, bands at 7 k-points): 37 s on 32 vCPUs (AMD EPYC).", "r²SCAN+SOC single point with band energies (76 atoms, 21 k-points, with a search for the band edges over many further k-points): 47 s on 16 vCPUs (AMD EPYC).", "Together these used 32 vCPU-minutes.", "Of these, the runs added for a study of the band edges with spin–orbit coupling (methods run: r²SCAN+SOC) used 13 vCPU-minutes.", "A calculation may also rest on runs that weren't added for it."]}}